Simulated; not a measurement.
{"formula": "Cr2NiRh", "space_group": "P4/mmm", "property": "electric field gradients and quadrupole couplings", "method": {"name": "r²SCAN", "program": "our DFT code", "known_error": "In our tests on 74 crystals, none a known magnet or with a U, 83 quadrupole couplings lay typically 10% from the measured ones, but small ones can be far off, and in four salts with nearly degenerate d orbitals Fe's Mössbauer splittings were mostly 1.6 to 3 times too large."}, "notes": ["The gradients are for atoms at rest. Vzz is the tensor's principal value of largest size. A coupling is the size of eQVzz/h, for the isotope's tabulated quadrupole moment Q (Stone, IAEA, INDC(NDS)-0833, 2021).", "The gradient at Ni is less sure than the known error says. In our repeats of gradients over 0.3 × 10²¹ V/m² that passed our other checks, our DFT code's and VASP's sizes differed by over a quarter at 17 of 48 sites of Ni and 12 of 44 of Ir, against 4% of all others.", "The gradients are those of the magnetic state, whose order, uneven filling of the orbitals or slight distortion can give a site a gradient or an asymmetry that the structure's symmetry forbids. Where it makes a site's atoms differ, the largest is given. An NQR line leaves out the hyperfine field of that order, which would split it.", "The remaining notes are on the crystal's structure and ground state.", "r²SCAN puts the magnetic metals Cr, Fe and Co too low in energy beside many of their compounds, so one that has been made can seem unstable, most of all where that element is among its competing phases.", "r²SCAN can give a metal moments that are too large, or that the real one lacks, and can choose the wrong order.", "r²SCAN's large moments on Cr made several metals' volumes over 5% too large in our tests."], "caution": "Some of these results are doubtful; see the notes after them.", "values": {"sites": {"Cr": {"Vzz_1e21_V_per_m2": 1.15, "asymmetry": 0.49, "Vzz_axis": "at right angles to c", "isotope": "53Cr", "quadrupole_coupling_size_MHz": 4.19, "highest_NQR_line_MHz": 2.18}, "Ni": {"Vzz_1e21_V_per_m2": 0.55, "asymmetry": 0.0, "isotope": "61Ni", "quadrupole_coupling_size_MHz": 2.14, "highest_NQR_line_MHz": 1.07}, "Rh": {"Vzz_1e21_V_per_m2": 0.62, "asymmetry": 0.0}}}, "structure": {"cell": {"a": 3.683, "c": 3.715}, "sites": [["Cr", "2e", 0, 0.5, 0.5], ["Ni", "1a", 0, 0, 0], ["Rh", "1c", 0.5, 0.5, 0]], "relaxed_in": "r²SCAN", "starting_structure": "a calculated one from the Alexandria database"}, "ground_state": {"method": "r²SCAN", "program": "our DFT code", "energy_above_hull_meV_per_atom": 5, "magnetic_order": "antiferromagnetic"}, "notes_on_the_results": {"notes": ["By Löwdin's projections, Cr's d orbitals hold 5.03 electrons, and dxy + dx²−y² − (dxz + dyz)/2 − dz² is −0.03, with z along the axis of Vzz. These counts move charge from anions to cations, so they compare only between sites with like neighbours, and to about 0.03 electron. A positive imbalance makes Vzz more positive, but uneven p orbitals, which aren't counted, often outweigh it.", "At Ni and Rh, a coarser mesh of k-points may change the gradient by up to a quarter, or by 0.04 × 10²¹ V/m² where it is small."]}, "run_times": {"this_property": ["Our DFT code, r²SCAN single point with electric field gradients, 2 runs (4 atoms, spin-polarised): 68 s (7,680 k-points) and 2.1 min (18,900 k-points) on 16 vCPUs (AMD EPYC).", "Our DFT code, r²SCAN single point (4 atoms, 4,056 k-points, spin-polarised): 73 s on 16 vCPUs (AMD EPYC).", "Together these used 71 vCPU-minutes."]}}